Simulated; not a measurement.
{"formula": "NaFeN", "space_group": "P2_1/c", "property": "relaxed structure and formation energy", "method": {"name": "r²SCAN", "program": "dft", "known_error": "On compounds other than oxides and halides in our tests, it missed measured formation enthalpies by 0.06 eV per atom and volumes by 1.6% on average. Its competing phases and elements may have used any of our builds. Put on one zero, their energies agreed within 0.13 meV per atom in nine of ten, but about one magnetic run in fifty ended in another state."}, "notes": ["A learned potential took the relaxation's first steps, and DFT finished it. No distortion of lower symmetry was looked for, except any that an order of spins or orbitals brings, so the crystal may be unstable against one.", "The hull is built from a list of measured and predicted phases of these elements, in the same method. Most of those were relaxed by a learned potential and then loosely by DFT, which in a few left the potential's cell as it was.", "In our tests the cohesive energies of 22 transition metals missed by 0.4 eV per atom on average, and a compound carries its elements' errors in proportion.", "The formation energy is relative to bcc Na, ferromagnetic bcc Fe and N₂ molecules.", "r²SCAN can choose the wrong magnetic order, or give one to a crystal that really has none."], "caution": "Some of these results are doubtful; see the notes after them.", "structure": {"cell": {"a": 6.025, "b": 5.274, "c": 6.456, "beta": 124.51}, "sites": [["Na", "4e", 0.1451, 0.0801, 0.2724], ["Fe", "4e", 0.4232, 0.6108, 0.3063], ["N", "4e", 0.3387, 0.6779, 0.5388]], "relaxed_in": "r²SCAN", "before_relaxation": {"source": "a calculated one from the Alexandria database", "space_group": "P2_1/c", "cell": {"a": 5.736, "b": 6.172, "c": 5.421, "beta": 112.49}, "sites": [["Na", "4e", 0.1614, 0.0853, 0.3175], ["Fe", "4e", 0.4194, 0.645, 0.3554], ["N", "4e", 0.4901, 0.6235, 0.7083]]}}, "values": {"formation_energy_eV_per_atom": -0.216, "energy_above_hull_meV_per_atom": 0, "cohesive_energy_eV_per_atom": 3.73, "band_gap_eV": 0.96, "gap_is_direct": false, "least_direct_gap_eV": 1.11, "density_g_per_cm3": 3.65, "volume_Å3_per_atom": 14.09, "magnetic_order": "antiferromagnetic", "kind_of_order_is_decided_in_this_method": true, "net_moment_μB_per_formula_unit": 0.0, "dimensions_of_bonding": 3, "is_polar": false, "nearest_neighbours_Å": {"Fe–N": 1.87, "Na–N": 2.48}, "neighbours": {"Na": "4 N at 2.48 to 2.91 Å, 6 Fe at 2.92 to 3.21 Å and 3 Na (1 at 3.03 and 2 at 3.09 Å) [1 more N at 3.46 Å]", "Fe": "3 N (2 at 1.87 and 1 at 1.94 Å), 1 Fe at 2.42 Å and 6 Na at 2.92 to 3.21 Å [distorted FeN₃ trigonal plane; 2 more Fe at 3.02 Å]", "N": "3 Fe (2 at 1.87 and 1 at 1.94 Å) and 4 Na at 2.48 to 2.91 Å"}, "lowest_mixture_of_other_formulas": [{"formula": "Na2Fe2N3", "space_group": "P2_1/c", "share_of_atoms": 0.742, "formation_energy_eV_per_atom": -0.198, "structure_is_from": "Alexandria"}, {"formula": "Fe8N", "space_group": "I4/mmm", "share_of_atoms": 0.136, "formation_energy_eV_per_atom": -0.06, "structure_is_from": "the Materials Project"}, {"formula": "Na", "share_of_atoms": 0.121}], "energy_above_that_mixture_meV_per_atom": -61}, "notes_on_the_results": {"notes": ["The crystal's relaxation moved far from the starting structure.", "Through its 4 N, Na shares edges with 2 Na and 2 Fe, and corners with 8 Na (Na–N–Na 75 to 156°) and 8 Fe. Through its 3 N, Fe shares edges with 2 Na and 1 Fe, and corners with 8 Na and 4 Fe (Fe–N–Fe 105 to 143°).", "The band gap is indirect, from a point near k = (0.23, 0, 0.21) to the zone-boundary point k = (0.5, 0, −0.5). The least direct gap lies at a point near k = (0.38, 0, 0.17). Here k is in the reciprocal axes of the conventional cell.", "Without a U, the gap in r²SCAN of a compound with moments on an open d shell can be several times too narrow."]}, "run_times": {"relaxation_and_ground_state": ["The learned potential PET-OMat, first guess at the structure, which DFT may not use (12 atoms): 13 s on 4 vCPUs (AMD EPYC).", "r²SCAN single point, 7 runs (12 atoms): from 13 s (180 k-points, light settings) to 27 s (60 k-points, spin-polarised) on 4 vCPUs (Intel Xeon), summing to 1.8 min.", "r²SCAN single point, 41 runs: from 6 s (12 atoms, 180 k-points, spin-polarised, light settings) to 35 s (12 atoms, 560 k-points, spin-polarised) on 16 vCPUs, summing to 11 min.", "r²SCAN relaxation, 17 runs: from 6 s (24 atoms, 60 k-points, spin-polarised, 2 steps) to 2.9 min (12 atoms, 216 k-points, spin-polarised, 19 steps) on 16 vCPUs, summing to 13 min.", "r²SCAN relaxation, with its SCF unconverged (12 atoms, 216 k-points, spin-polarised, 1 step): 5.1 min on 16 vCPUs (AMD EPYC).", "r²SCAN relaxation (12 atoms, 216 k-points, spin-polarised, 29 steps): 69 min on 32 vCPUs (Intel Xeon).", "r²SCAN single point with band energies, 3 runs (12 atoms, 252 k-points, spin-polarised): from 19 s (bands at 10 k-points) to 49 s (bands at 128 k-points) on 16 vCPUs (Intel Xeon), summing to 98 s.", "Together these used 45 vCPU-hours."]}}